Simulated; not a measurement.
{"material": "amorphous La₀.₇B₀.₃O₁.₅ on GaAs", "family": "amorphous insulators on silicon, germanium and other cubic channels", "design": {"channel": "GaAs", "host": "La", "guest": "B", "share": 0.3, "nitrogen": 0}, "what": "one periodic stack of amorphous La₀.₇B₀.₃O₁.₅ and GaAs(001), with two interfaces", "formula": "Ga48La35As40B15O87", "method": "A stack is periodic, with two abrupt interfaces on GaAs(001), and has no native oxide, interlayer, hydrogen or fixed charge. Both of the channel's faces end in Ga. The insulator has just enough extra anions to take the electrons of the faces' cut bonds. The insulator was melted and quenched between the faces by the learned potential PET-MAD, with every mass set to 25 u, under restraints that keep the channel whole, its back bonds free of anions, the anions apart and the film unpolarised. Then r²SCAN relaxed it for up to about eight steps at one k-point, with the channel's inner planes held, and lined up the two sides by the potentials at their atoms. The insulator's edges are medians over 6 cells of the glass alone, which PET-MAD quenched and r²SCAN relaxed. They are from PBE0 with 1/ε∞ of exact exchange, in one snapshot of PET-MAD's zero-point and 300 K vibrations. The channel's edges are HSE06's at r²SCAN's lattice, with the valence edge raised as spin–orbit coupling raises r²SCAN's. The code is our DFT code, but for the channel's lattice and spin–orbit shift and the glass's ε∞, which are VASP's.", "check_against_measurements": {"summary": "This method failed its check, against internal photoemission from one group on 12 channels and photoemission from seven groups on silicon. Between channels, a change in the insulator's conduction edge over the channel's valence edge was 0.68 eV off (root mean square), where 0.5 was allowed and predicting no change gives 0.70. A change of insulator was 0.69 eV off for electrons, against 0.64, and 0.87 for holes, against 0.92. Without silica, both were about twice as far off as predicting no change. Against internal photoemission, the conduction edges of insulators other than silica lay 0.5 eV too low on silicon, on average, and 0.5 eV too high on germanium. Barriers for holes were 0.7 eV too high on average, and Al₂O₃'s and HfO₂'s on silicon 0.9 to 2.3 eV too high. Nine of the alloy channels weren't compared, SiGe among them. The channel's gap, which the barrier for electrons subtracts, is unchecked, as are the density, the permittivity and the bonds.", "properties": {}}, "caveats": ["The potential feels no long-range field, and it sets where the ions near the interface end up, and so the interface's dipole. Melting eight pairs again in r²SCAN moved their mean barriers by up to 0.7 eV, and the standard errors leave that out.", "A stack has a gap if r²SCAN gives it over 0.3 eV at its one k-point. The others are averaged in, and the mean is unsound if they are the majority.", "By our own rule, a cell is partly crystallised if its cations' strongest Bragg peak is over half a perfect crystal's. Glassy ones have 0.15 to 0.4 of it, and some lie between.", "The hybrid's gaps of these glasses can miss those of real films by about 2 eV either way. Silica's is 9.9 eV against a measured 8.9 (Afanas'ev and Stesmans, 2000)."], "against_photoemission": "This very pair wasn't compared. In the check's AlLaO₃ on GaAs, the insulator's conduction edge over the channel's valence edge is 0.48 eV above one group's measured value, and the barrier for holes is 0.13 eV below what follows from that group's gap of the insulator. This design may miss by another amount.", "this_stack": {"electron_barrier_ev": 2.313, "hole_barrier_ev": 2.457, "r2scan_gap_at_one_k_point_ev": 1.743}, "mean_of_all_stacks": {"electron_barrier_ev": 2.252, "hole_barrier_ev": 2.517, "percent_with_a_gap": 100.0}, "partly_crystallised": false, "strongest_bragg_peak_of_the_cations": 0.17, "mean_atom_of_the_channel_faces": {"bonds_to_insulator_anions": 1.938, "bonds_to_insulator_cations": 0.0, "bonds_along_the_face": 0.0, "share_with_under_four_bonds": 0.062}, "largest_force_left_ev_angstrom": 0.165, "quench_ps": 14.1, "structure_from_learned_potential": {"lattice_angstrom": [[11.336, 0.0, 0.0], [0.0, 11.336, 0.0], [0.0, 0.0, 32.722]], "sites_fractional": [["Ga", 0.0057, 0.0329, 0.441], ["Ga", 0.2318, 0.227, 0.4384], ["Ga", 0.0078, 0.5231, 0.4275], ["Ga", 0.2126, 0.7292, 0.4434], ["Ga", 0.5301, 0.0283, 0.443], ["Ga", 0.7406, 0.2454, 0.4276], ["Ga", 0.5063, 0.5103, 0.4237], ["Ga", 0.7274, 0.7231, 0.4332], ["As", 0.1253, 0.3706, 0.3923], ["As", 0.379, 0.1223, 0.3963], ["As", 0.1161, 0.8779, 0.3983], ["As", 0.3605, 0.6341, 0.3921], ["As", 0.6292, 0.379, 0.3849], ["As", 0.8801, 0.128, 0.3895], ["As", 0.6228, 0.8785, 0.3952], ["As", 0.8709, 0.632, 0.3866], ["Ga", 0.003, 0.2531, 0.346], ["Ga", 0.2506, 0.9971, 0.3509], ["Ga", 0.003, 0.7584, 0.3472], ["Ga", 0.2487, 0.4986, 0.3475], ["Ga", 0.4963, 0.2467, 0.3472], ["Ga", 0.7504, 0.9977, 0.3479], ["Ga", 0.4972, 0.7528, 0.3486], ["Ga", 0.754, 0.5022, 0.3436], ["As", 0.125, 0.125, 0.3031], ["As", 0.375, 0.375, 0.3031], ["As", 0.125, 0.625, 0.3031], ["As", 0.375, 0.875, 0.3031], ["As", 0.625, 0.125, 0.3031], ["As", 0.875, 0.375, 0.3031], ["As", 0.625, 0.625, 0.3031], ["As", 0.875, 0.875, 0.3031], ["Ga", 0.0, 0.0, 0.2598], ["Ga", 0.25, 0.25, 0.2598], ["Ga", 0.0, 0.5, 0.2598], ["Ga", 0.25, 0.75, 0.2598], ["Ga", 0.5, 0.0, 0.2598], ["Ga", 0.75, 0.25, 0.2598], ["Ga", 0.5, 0.5, 0.2598], ["Ga", 0.75, 0.75, 0.2598], ["As", 0.125, 0.375, 0.2165], ["As", 0.375, 0.125, 0.2165], ["As", 0.125, 0.875, 0.2165], ["As", 0.375, 0.625, 0.2165], ["As", 0.625, 0.375, 0.2165], ["As", 0.875, 0.125, 0.2165], ["As", 0.625, 0.875, 0.2165], ["As", 0.875, 0.625, 0.2165], ["Ga", 0.0, 0.25, 0.1732], ["Ga", 0.25, 0.0, 0.1732], ["Ga", 0.0, 0.75, 0.1732], ["Ga", 0.25, 0.5, 0.1732], ["Ga", 0.5, 0.25, 0.1732], ["Ga", 0.75, 0.0, 0.1732], ["Ga", 0.5, 0.75, 0.1732], ["Ga", 0.75, 0.5, 0.1732], ["As", 0.125, 0.125, 0.1299], ["As", 0.375, 0.375, 0.1299], ["As", 0.125, 0.625, 0.1299], ["As", 0.375, 0.875, 0.1299], ["As", 0.625, 0.125, 0.1299], ["As", 0.875, 0.375, 0.1299], ["As", 0.625, 0.625, 0.1299], ["As", 0.875, 0.875, 0.1299], ["Ga", 0.006, 0.9956, 0.0847], ["Ga", 0.2439, 0.2531, 0.088], ["Ga", 0.998, 0.5021, 0.0865], ["Ga", 0.2502, 0.7529, 0.0848], ["Ga", 0.4975, 0.0056, 0.0894], ["Ga", 0.7432, 0.2544, 0.086], ["Ga", 0.5037, 0.4988, 0.0854], ["Ga", 0.7578, 0.7447, 0.0873], ["As", 0.1276, 0.38, 0.0435], ["As", 0.3672, 0.1252, 0.0462], ["As", 0.1323, 0.8738, 0.0352], ["As", 0.3858, 0.6315, 0.0429], ["As", 0.618, 0.3733, 0.0369], ["As", 0.8822, 0.1383, 0.0448], ["As", 0.6255, 0.879, 0.0493], ["As", 0.8834, 0.6279, 0.0402], ["Ga", 0.9833, 0.2817, 0.9994], ["Ga", 0.2855, 0.989, 0.9957], ["Ga", 0.0529, 0.7042, 0.994], ["Ga", 0.2612, 0.5045, 0.0022], ["Ga", 0.446, 0.2694, 0.0001], ["Ga", 0.759, 0.9986, 0.0124], ["Ga", 0.4968, 0.7776, 0.0024], ["Ga", 0.7684, 0.4904, 0.998], ["La", 0.9922, 0.9963, 0.7542], ["O", 0.1638, 0.5968, 0.9696], ["O", 0.8389, 0.4049, 0.735], ["La", 0.8107, 0.781, 0.8262], ["O", 0.1153, 0.6053, 0.4583], ["O", 0.7829, 0.7232, 0.4862], ["O", 0.3588, 0.3712, 0.7216], ["B", 0.7498, 0.3398, 0.7179], ["O", 0.0356, 0.0606, 0.6847], ["La", 0.4002, 0.6682, 0.8055], ["O", 0.021, 0.1989, 0.7619], ["La", 0.8676, 0.1172, 0.9163], ["B", 0.7036, 0.6575, 0.6751], ["O", 0.887, 0.919, 0.8819], ["O", 0.4114, 0.8165, 0.5679], ["O", 0.6182, 0.7074, 0.6994], ["B", 0.367, 0.3977, 0.4873], ["O", 0.2743, 0.6054, 0.587], ["O", 0.4824, 0.1877, 0.9505], ["La", 0.1985, 0.4976, 0.6418], ["O", 0.273, 0.7668, 0.4934], ["La", 0.5731, 0.9214, 0.6907], ["La", 0.2425, 0.0734, 0.6541], ["O", 0.0525, 0.9485, 0.5617], ["O", 0.4162, 0.189, 0.8217], ["O", 0.1735, 0.3704, 0.5812], ["La", 0.2358, 0.9875, 0.8481], ["O", 0.0256, 0.9035, 0.8266], ["B", 0.3686, 0.906, 0.7788], ["La", 0.4983, 0.2335, 0.7578], ["O", 0.581, 0.2027, 0.5665], ["O", 0.5218, 0.9692, 0.4956], ["O", 0.0086, 0.4643, 0.6715], ["O", 0.8485, 0.3333, 0.6206], ["O", 0.2893, 0.3017, 0.4853], ["O", 0.5812, 0.6287, 0.5442], ["La", 0.0641, 0.1385, 0.5335], ["La", 0.8573, 0.4501, 0.9023], ["B", 0.778, 0.257, 0.8292], ["La", 0.9791, 0.2687, 0.691], ["B", 0.4061, 0.1059, 0.9323], ["O", 0.8916, 0.6513, 0.8765], ["O", 0.7672, 0.9692, 0.7953], ["O", 0.4667, 0.4046, 0.4643], ["O", 0.8388, 0.4297, 0.5571], ["B", 0.858, 0.3253, 0.5787], ["O", 0.2215, 0.6406, 0.757], ["La", 0.7081, 0.4904, 0.7892], ["La", 0.7218, 0.1213, 0.5209], ["O", 0.4841, 0.6154, 0.8778], ["B", 0.3476, 0.246, 0.85], ["O", 0.7879, 0.9703, 0.9602], ["O", 0.8225, 0.6843, 0.678], ["O", 0.9217, 0.0219, 0.4908], ["O", 0.6423, 0.1429, 0.4549], ["O", 0.7252, 0.2858, 0.9134], ["La", 0.9696, 0.8682, 0.6541], ["La", 0.053, 0.3219, 0.8136], ["B", 0.59, 0.5965, 0.8588], ["O", 0.9854, 0.7419, 0.9459], ["O", 0.907, 0.4775, 0.4709], ["O", 0.2561, 0.8054, 0.8799], ["O", 0.8229, 0.7864, 0.597], ["La", 0.1959, 0.7896, 0.576], ["O", 0.7179, 0.9383, 0.5627], ["La", 0.473, 0.7687, 0.5015], ["O", 0.0832, 0.4924, 0.7768], ["La", 0.9093, 0.8312, 0.5298], ["O", 0.0151, 0.3208, 0.4996], ["O", 0.8076, 0.2967, 0.4788], ["O", 0.6254, 0.6699, 0.8276], ["La", 0.1941, 0.2992, 0.9208], ["O", 0.5851, 0.7535, 0.9569], ["B", 0.7205, 0.8534, 0.5938], ["O", 0.3894, 0.9261, 0.6659], ["O", 0.0484, 0.0513, 0.8782], ["La", 0.1324, 0.5045, 0.5267], ["La", 0.5586, 0.3867, 0.9171], ["B", 0.1719, 0.5712, 0.787], ["O", 0.6561, 0.4957, 0.8651], ["O", 0.603, 0.6185, 0.4513], ["O", 0.7866, 0.9758, 0.7234], ["O", 0.023, 0.665, 0.553], ["O", 0.4172, 0.8296, 0.7505], ["O", 0.6457, 0.8809, 0.8775], ["La", 0.7143, 0.5308, 0.507], ["La", 0.4596, 0.8221, 0.9062], ["O", 0.2915, 0.0931, 0.9489], ["La", 0.8929, 0.5699, 0.618], ["O", 0.3465, 0.633, 0.67], ["O", 0.7212, 0.5434, 0.9476], ["O", 0.3487, 0.3856, 0.9737], ["O", 0.4613, 0.4066, 0.6263], ["B", 0.9133, 0.3606, 0.4836], ["O", 0.8178, 0.1566, 0.8473], ["O", 0.4354, 0.0432, 0.8982], ["O", 0.3455, 0.4736, 0.5187], ["O", 0.8864, 0.3934, 0.9779], ["O", 0.7688, 0.2431, 0.6946], ["O", 0.5779, 0.0904, 0.6462], ["O", 0.1315, 0.1189, 0.4635], ["O", 0.0554, 0.6755, 0.6426], ["O", 0.1669, 0.8859, 0.6406], ["O", 0.389, 0.8778, 0.9764], ["La", 0.4972, 0.0035, 0.587], ["O", 0.6325, 0.3739, 0.7245], ["O", 0.3524, 0.1675, 0.7097], ["O", 0.6074, 0.0456, 0.7568], ["O", 0.8408, 0.6421, 0.777], ["O", 0.6691, 0.568, 0.6483], ["O", 0.388, 0.318, 0.8804], ["O", 0.4264, 0.9152, 0.8169], ["O", 0.8496, 0.3596, 0.8302], ["B", 0.3035, 0.2783, 0.7028], ["La", 0.4803, 0.645, 0.6041], ["La", 0.9726, 0.6104, 0.725], ["La", 0.6044, 0.0459, 0.8394], ["B", 0.7228, 0.9995, 0.7575], ["La", 0.7828, 0.7739, 0.9313], ["O", 0.0295, 0.2125, 0.9512], ["O", 0.67, 0.2619, 0.8098], ["B", 0.9862, 0.9575, 0.862], ["La", 0.3706, 0.3136, 0.5715], ["O", 0.2111, 0.5818, 0.8267], ["O", 0.0698, 0.4293, 0.8895], ["La", 0.2537, 0.7922, 0.7015], ["O", 0.8766, 0.2156, 0.5607], ["O", 0.5, 0.5278, 0.7735], ["O", 0.3196, 0.1191, 0.5891], ["O", 0.2567, 0.9508, 0.7744], ["O", 0.225, 0.2221, 0.8508], ["La", 0.105, 0.6573, 0.8914], ["O", 0.0366, 0.8181, 0.7197], ["La", 0.6391, 0.2732, 0.634], ["O", 0.2073, 0.2895, 0.6774], ["O", 0.6254, 0.84, 0.6193], ["La", 0.4913, 0.5261, 0.7019]]}, "structure_after_r2scan": {"lattice_angstrom": [[11.336, 0.0, 0.0], [0.0, 11.336, 0.0], [0.0, 0.0, 32.722]], "sites_fractional": [["Ga", 0.9976, 0.0263, 0.4399], ["Ga", 0.2259, 0.22, 0.4368], ["Ga", 0.0054, 0.5156, 0.4257], ["Ga", 0.2116, 0.7183, 0.4412], ["Ga", 0.5281, 0.0227, 0.4421], ["Ga", 0.7384, 0.241, 0.4276], ["Ga", 0.5026, 0.5082, 0.4215], ["Ga", 0.7259, 0.7162, 0.4323], ["As", 0.1246, 0.3664, 0.3911], ["As", 0.3771, 0.1184, 0.3957], ["As", 0.1135, 0.8731, 0.3981], ["As", 0.3607, 0.6346, 0.3895], ["As", 0.6299, 0.3765, 0.3848], ["As", 0.877, 0.1256, 0.3883], ["As", 0.6232, 0.8745, 0.3943], ["As", 0.8706, 0.6295, 0.3855], ["Ga", 0.001, 0.2507, 0.3457], ["Ga", 0.2487, 0.9945, 0.3511], ["Ga", 0.0022, 0.757, 0.3471], ["Ga", 0.2476, 0.4962, 0.3473], ["Ga", 0.4947, 0.245, 0.3478], ["Ga", 0.7489, 0.9958, 0.3477], ["Ga", 0.4978, 0.7527, 0.3478], ["Ga", 0.7531, 0.5005, 0.3436], ["As", 0.125, 0.125, 0.3031], ["As", 0.375, 0.375, 0.3031], ["As", 0.125, 0.625, 0.3031], ["As", 0.375, 0.875, 0.3031], ["As", 0.625, 0.125, 0.3031], ["As", 0.875, 0.375, 0.3031], ["As", 0.625, 0.625, 0.3031], ["As", 0.875, 0.875, 0.3031], ["Ga", 0.0, 0.0, 0.2598], ["Ga", 0.25, 0.25, 0.2598], ["Ga", 0.0, 0.5, 0.2598], ["Ga", 0.25, 0.75, 0.2598], ["Ga", 0.5, 0.0, 0.2598], ["Ga", 0.75, 0.25, 0.2598], ["Ga", 0.5, 0.5, 0.2598], ["Ga", 0.75, 0.75, 0.2598], ["As", 0.125, 0.375, 0.2165], ["As", 0.375, 0.125, 0.2165], ["As", 0.125, 0.875, 0.2165], ["As", 0.375, 0.625, 0.2165], ["As", 0.625, 0.375, 0.2165], ["As", 0.875, 0.125, 0.2165], ["As", 0.625, 0.875, 0.2165], ["As", 0.875, 0.625, 0.2165], ["Ga", 0.0, 0.25, 0.1732], ["Ga", 0.25, 0.0, 0.1732], ["Ga", 0.0, 0.75, 0.1732], ["Ga", 0.25, 0.5, 0.1732], ["Ga", 0.5, 0.25, 0.1732], ["Ga", 0.75, 0.0, 0.1732], ["Ga", 0.5, 0.75, 0.1732], ["Ga", 0.75, 0.5, 0.1732], ["As", 0.125, 0.125, 0.1299], ["As", 0.375, 0.375, 0.1299], ["As", 0.125, 0.625, 0.1299], ["As", 0.375, 0.875, 0.1299], ["As", 0.625, 0.125, 0.1299], ["As", 0.875, 0.375, 0.1299], ["As", 0.625, 0.625, 0.1299], ["As", 0.875, 0.875, 0.1299], ["Ga", 0.0056, 0.9952, 0.0843], ["Ga", 0.2451, 0.2517, 0.0876], ["Ga", 0.999, 0.5004, 0.0862], ["Ga", 0.25, 0.7529, 0.0846], ["Ga", 0.4975, 0.0053, 0.089], ["Ga", 0.743, 0.2546, 0.0855], ["Ga", 0.5041, 0.4978, 0.085], ["Ga", 0.7581, 0.7444, 0.0872], ["As", 0.127, 0.3761, 0.0428], ["As", 0.3653, 0.1219, 0.0453], ["As", 0.1301, 0.8717, 0.035], ["As", 0.3847, 0.6307, 0.043], ["As", 0.6173, 0.3719, 0.036], ["As", 0.8816, 0.1374, 0.0439], ["As", 0.6244, 0.8766, 0.049], ["As", 0.8837, 0.6274, 0.0405], ["Ga", 0.9826, 0.2787, 0.9976], ["Ga", 0.2815, 0.9857, 0.9943], ["Ga", 0.0507, 0.7013, 0.9934], ["Ga", 0.2601, 0.5029, 0.0024], ["Ga", 0.4451, 0.2647, 0.999], ["Ga", 0.7548, 0.999, 0.0117], ["Ga", 0.4945, 0.7766, 0.002], ["Ga", 0.7704, 0.4901, 0.9976], ["La", 0.0111, 0.982, 0.7585], ["O", 0.1616, 0.5941, 0.9698], ["O", 0.8344, 0.3855, 0.7344], ["La", 0.8088, 0.7663, 0.8238], ["O", 0.1153, 0.5945, 0.4557], ["O", 0.7897, 0.718, 0.484], ["O", 0.362, 0.3487, 0.7171], ["B", 0.7519, 0.3151, 0.7157], ["O", 0.0303, 0.0478, 0.6885], ["La", 0.4024, 0.6536, 0.7982], ["O", 0.0264, 0.1849, 0.7641], ["La", 0.8541, 0.117, 0.9156], ["B", 0.7068, 0.6446, 0.6719], ["O", 0.8781, 0.92, 0.8819], ["O", 0.4081, 0.804, 0.5656], ["O", 0.6163, 0.6928, 0.6944], ["B", 0.361, 0.378, 0.4826], ["O", 0.2761, 0.587, 0.5823], ["O", 0.4788, 0.1824, 0.9494], ["La", 0.2033, 0.4764, 0.64], ["O", 0.2738, 0.7449, 0.4913], ["La", 0.5571, 0.9054, 0.6892], ["La", 0.2365, 0.0546, 0.6509], ["O", 0.0689, 0.9429, 0.5531], ["O", 0.4113, 0.1728, 0.8209], ["O", 0.176, 0.3536, 0.5768], ["La", 0.2269, 0.9844, 0.8514], ["O", 0.0241, 0.8803, 0.8309], ["B", 0.3399, 0.8945, 0.7784], ["La", 0.495, 0.2186, 0.756], ["O", 0.5825, 0.1875, 0.5657], ["O", 0.52, 0.9589, 0.4936], ["O", 0.0115, 0.4481, 0.6719], ["O", 0.8491, 0.3275, 0.6189], ["O", 0.2797, 0.285, 0.4859], ["O", 0.5842, 0.6238, 0.5429], ["La", 0.0748, 0.1394, 0.532], ["La", 0.8578, 0.4476, 0.9026], ["B", 0.7519, 0.239, 0.8307], ["La", 0.9867, 0.2539, 0.6948], ["B", 0.4044, 0.0989, 0.9313], ["O", 0.887, 0.6487, 0.8765], ["O", 0.7805, 0.954, 0.789], ["O", 0.4259, 0.3886, 0.4482], ["O", 0.8434, 0.4232, 0.5555], ["B", 0.8603, 0.3182, 0.5772], ["O", 0.2093, 0.6202, 0.753], ["La", 0.7038, 0.4726, 0.787], ["La", 0.7266, 0.1093, 0.5195], ["O", 0.4806, 0.6102, 0.8738], ["B", 0.3501, 0.235, 0.8501], ["O", 0.7788, 0.9694, 0.9595], ["O", 0.826, 0.6698, 0.6778], ["O", 0.9118, 0.0126, 0.4883], ["O", 0.6381, 0.1384, 0.4536], ["O", 0.7246, 0.2914, 0.9186], ["La", 0.9425, 0.8672, 0.6619], ["La", 0.0491, 0.3021, 0.8182], ["B", 0.5866, 0.5889, 0.8552], ["O", 0.9821, 0.7422, 0.9459], ["O", 0.8976, 0.4649, 0.465], ["O", 0.2423, 0.8105, 0.8868], ["O", 0.8294, 0.7838, 0.5973], ["La", 0.1913, 0.7784, 0.5791], ["O", 0.7205, 0.9278, 0.5607], ["La", 0.4716, 0.7579, 0.4998], ["O", 0.0825, 0.4755, 0.7819], ["La", 0.9153, 0.8267, 0.529], ["O", 0.018, 0.32, 0.4964], ["O", 0.8097, 0.2837, 0.4782], ["O", 0.62, 0.6551, 0.8217], ["La", 0.1958, 0.3011, 0.9218], ["O", 0.5781, 0.7462, 0.956], ["B", 0.7236, 0.8444, 0.5922], ["O", 0.3787, 0.897, 0.6555], ["O", 0.0195, 0.0683, 0.8637], ["La", 0.152, 0.501, 0.5262], ["La", 0.556, 0.3869, 0.9175], ["B", 0.1683, 0.5609, 0.7872], ["O", 0.6555, 0.4913, 0.864], ["O", 0.601, 0.6115, 0.451], ["O", 0.7769, 0.946, 0.716], ["O", 0.0283, 0.6559, 0.5531], ["O", 0.3863, 0.8272, 0.747], ["O", 0.6367, 0.857, 0.8732], ["La", 0.7244, 0.5298, 0.5076], ["La", 0.4507, 0.8095, 0.9056], ["O", 0.2878, 0.088, 0.947], ["La", 0.9026, 0.5563, 0.6186], ["O", 0.3492, 0.6119, 0.6666], ["O", 0.7249, 0.5476, 0.9476], ["O", 0.3505, 0.3851, 0.9733], ["O", 0.4705, 0.3855, 0.6268], ["B", 0.9137, 0.352, 0.4812], ["O", 0.7521, 0.1366, 0.853], ["O", 0.4349, 0.0331, 0.8978], ["O", 0.3689, 0.4489, 0.516], ["O", 0.8935, 0.3993, 0.978], ["O", 0.78, 0.2186, 0.6933], ["O", 0.5738, 0.0704, 0.6458], ["O", 0.1252, 0.1107, 0.4602], ["O", 0.0814, 0.6536, 0.6453], ["O", 0.1378, 0.8805, 0.6401], ["O", 0.3854, 0.8745, 0.9763], ["La", 0.4947, 0.9887, 0.5851], ["O", 0.6322, 0.345, 0.7175], ["O", 0.3512, 0.1431, 0.7077], ["O", 0.6088, 0.0231, 0.7542], ["O", 0.8425, 0.6202, 0.778], ["O", 0.6784, 0.5583, 0.6434], ["O", 0.3949, 0.3128, 0.8777], ["O", 0.4014, 0.8909, 0.816], ["O", 0.8422, 0.322, 0.8358], ["B", 0.3053, 0.2546, 0.6997], ["La", 0.4841, 0.6427, 0.6024], ["La", 0.9769, 0.5899, 0.7264], ["La", 0.5908, 0.0177, 0.8348], ["B", 0.7257, 0.9769, 0.7519], ["La", 0.7777, 0.7688, 0.9305], ["O", 0.026, 0.2113, 0.9486], ["O", 0.6614, 0.2587, 0.8036], ["B", 0.9717, 0.9561, 0.8589], ["La", 0.3799, 0.2982, 0.5704], ["O", 0.2137, 0.5898, 0.825], ["O", 0.0694, 0.4225, 0.8877], ["La", 0.2356, 0.7642, 0.6936], ["O", 0.8804, 0.2089, 0.5592], ["O", 0.502, 0.5081, 0.7673], ["O", 0.3174, 0.106, 0.5873], ["O", 0.2316, 0.9489, 0.7771], ["O", 0.2274, 0.2116, 0.854], ["La", 0.0992, 0.6628, 0.8899], ["O", 0.0308, 0.8015, 0.721], ["La", 0.646, 0.2513, 0.6341], ["O", 0.2085, 0.267, 0.6745], ["O", 0.6266, 0.8273, 0.6166], ["La", 0.4981, 0.5008, 0.695]]}, "definitions": "The barrier for holes is the channel's valence edge less the insulator's, and that for electrons is the insulator's conduction edge less the channel's. By our own rule, the glass's valence edge passes over one filled level for every 20 anions, which in oxides usually puts it 0.2 to 0.7 eV under the highest, and with nitrogen can put it further. Its conduction edge passes over up to as many empty levels that are spread over fewer than ten atoms.", "run_times": ["r²SCAN and HSE06 on the channel's crystal in our DFT code (8 atoms): 46 s on 16 vCPUs (Intel Xeon).", "melt, quench and vibrations of the glass with PET-MAD, 6 runs (100 atoms): 1,218 to 2,133 s each on 4 vCPUs (AMD EPYC, Intel Xeon).", "r²SCAN relaxation of the glass in our DFT code, 6 runs (100 atoms): 133 to 934 s each on 16 vCPUs (AMD EPYC, Intel Xeon).", "levels of the glass in our DFT code, once with HSE06 and twice with dielectric-dependent PBE0, 6 runs (100 atoms): 219 to 405 s each on 16 vCPUs (AMD EPYC, Intel Xeon).", "melt and quench of the insulator on the channel with PET-MAD, 10 runs (225 atoms): 486 to 1,730 s each on 16 vCPUs (AMD EPYC, Intel Xeon).", "r²SCAN relaxation of the stack in our DFT code, 10 runs (225 atoms): 354 to 551 s each on 16 vCPUs (AMD EPYC)."]}